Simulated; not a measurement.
{"formula": "C18H34Ge4S2", "space_group": "P-1", "property": "spin–orbit splittings at the band edges", "method": {"name": "r²SCAN with spin–orbit coupling", "program": "dft", "known_error": "In our tests on 11 semiconductors with no atom heavier than tellurium, r²SCAN's split-off energies were typically 5% under the measured ones (in Carrier and Wei, arXiv:cond-mat/0403409), while its gaps are usually too narrow, and its spin splittings have had only one test against measurement (Sakano et al., arXiv:1205.3005)."}, "notes": ["The bands, and so the gap, were made self-consistent with spin–orbit coupling, with no atom moved.", "The crystal has an inversion, which with time reversal keeps every level twofold, so no band's spins are split.", "Coordinates of k are in the reciprocal axes of the conventional cell.", "The remaining notes are on the crystal's structure and ground state.", "In a crystal of molecules, the gap in r²SCAN+rVV10 was typically 35 to 45% narrower than by G₀W₀ in our tests."], "values": {"r²SCAN_gap_without_the_coupling_eV": 2.58, "r²SCAN_gap_with_the_coupling_eV": 2.58, "valence_top_at": "near k = (0, 0.5, −0.46)", "conduction_bottom_at": "near k = (0.5, 0, −0.17)", "valence_spin_splitting_meV": 0, "valence_spin_splitting_coefficient_α_eV_Å": 0, "conduction_spin_splitting_meV": 0, "conduction_spin_splitting_coefficient_α_eV_Å": 0}, "structure": {"cell": {"a": 6.633, "b": 8.369, "c": 12.243, "alpha": 92.22, "beta": 95.35, "gamma": 111.97}, "sites": [["Ge", "2i", 0.2074, 0.4632, 0.2443], ["Ge", "2i", 0.2599, 0.7429, 0.3306], ["C", "2i", 0.0497, 0.7333, 0.4348], ["C", "2i", 0.0692, 0.9822, 0.0424], ["C", "2i", 0.1058, 0.6724, 0.793], ["C", "2i", 0.2134, 0.8714, 0.2082], ["C", "2i", 0.2946, 0.0405, 0.0583], ["C", "2i", 0.3375, 0.3348, 0.3383], ["C", "2i", 0.3409, 0.5053, 0.1073], ["C", "2i", 0.3742, 0.9769, 0.1508], ["C", "2i", 0.439, 0.1206, 0.6067], ["H", "2i", 0.0598, 0.8629, 0.4599], ["H", "2i", 0.1164, 0.3429, 0.6032], ["H", "2i", 0.083, 0.6723, 0.5078], ["H", "2i", 0.1254, 0.7812, 0.851], ["H", "2i", 0.1889, 0.5951, 0.8322], ["H", "2i", 0.1839, 0.7223, 0.7202], ["H", "2i", 0.2669, 0.5769, 0.0556], ["H", "2i", 0.2605, 0.3123, 0.4142], ["H", "2i", 0.3123, 0.2104, 0.2959], ["H", "2i", 0.3245, 0.1286, 0.6631], ["H", "2i", 0.3141, 0.3822, 0.063], ["H", "2i", 0.3989, 0.1265, 0.0048], ["H", "2i", 0.4001, 0.1669, 0.5286], ["H", "2i", 0.419, -0.0143, 0.5929], ["H", "2i", 0.4534, 0.9912, 0.8246], ["H", "2i", 0.4833, 0.4205, 0.8769], ["H", "2i", 0.487, 0.5929, 0.6409], ["S", "2i", 0.0392, 0.1502, 0.8546]], "relaxed_in": "r²SCAN+rVV10", "starting_structure": "a measured one from the Crystallography Open Database"}, "ground_state": {"method": "r²SCAN+rVV10", "program": "dft", "energy_above_hull_meV_per_atom": 136, "magnetic_order": "none"}, "notes_on_the_results": {"notes": ["Without the coupling, neither edge is a threefold level that lies clear of the other bands, so no split-off energy is given.", "The remaining notes are on the crystal's structure and ground state.", "Its volume ends 5% smaller than in the measured structure from which it began. The calculation leaves out thermal and zero-point expansion."]}, "run_times": {"this_property": ["r²SCAN single point, 2 runs (58 atoms): 6 s (18 k-points) and 27 s (80 k-points) on 16 vCPUs.", "r²SCAN single point with band energies, 2 runs (58 atoms, 18 k-points): 10 s (bands at 44 k-points) and 31 s (bands at 53 k-points) on 16 vCPUs.", "r²SCAN+SOC single point with band energies (58 atoms, 18 k-points, with a search for the band edges over many further k-points): 15 s on 16 vCPUs (AMD EPYC).", "Together these used 24 vCPU-minutes."]}}